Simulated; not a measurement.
{"material": "amorphous SiO₂/largely crystalline HfO₂ with an oxide layer of 75% Ta and 25% Dy", "family": "dipole layers between amorphous silica and largely crystalline hafnia", "design": {"dopant": "Dy", "codopant": "Ta", "share": 75}, "added_cations_1e14_per_cm2": {"Dy": 1.81, "Ta": 5.44}, "method": "Learned potentials made this structure. NEP89 quenched the two films, and PET-MAD relaxed them, and then, with every mass set to 25 u, melted the middle of the stack at 5000 K, held it at 3200 K for 4.5 ps, cooled it to 1400 K in 9 ps and then to 100 K, and relaxed it. r²SCAN in our DFT code at 500 eV (PAW, Γ point, dipole correction) then relaxed it for up to 12 steps, towards 0.12 eV/Å. Atoms tagged 0 stayed where the potentials put them, and those tagged 2 moved as one body. The undoped stacks' and crystalline oxides' values were calculated beforehand in our DFT code, with the same PAW files. A threshold shift is the vacuum step of a blank, which is the same stack with a layer of HfO₂, less this stack's. The learned potential is poor for open 4f shells, so it melted Y in place of Dy, and only the DFT relaxation tells the two apart. There Dy is trivalent, with its 4f electrons held in the core, so their levels are left out of the gap.", "check_against_measurements": "This method missed its check: for six elements, differences between mean shifts were 0.32 V off, where 0.25 was allowed and predicting no change gives 0.44. That supports a large change's direction, and not its size. The other quantities are unchecked. Measured with Dy alone, in other stacks: about −0.25 V from a 1 nm cap, of which an unknown share reached the interface (Van Elshocht et al., Journal of Vacuum Science and Technology B 27, 209, 2009).", "limits": "There is no silicon channel, gate metal or fixed charge, and the layer was put at the interface by hand. The potentials have no explicit long-range electrostatics. PET-MAD's energies favour large dipoles more than r²SCAN's do, so it probably exaggerates differences between layers. The slab's free faces can set its gap. The melt's height is fixed by an assumed volume for each oxide, which the added thickness mostly repeats.", "note": "This is one small glass. Its step scatters from glass to glass by 0.6 to 1.2 V, depending on the layer, so only the mean of many is a prediction. A state's shares are as our DFT code divides it among the atoms, and another division would give other shares.", "caution": "Some of these results are doubtful; see the notes after them.", "zero_of_the_shifts": "The blank only adds HfO₂ to HfO₂, which should shift nothing, yet its vacuum step lies 0.26 ± 0.05 V from that of the stack with no layer, for an unknown cause. So the zero of these shifts is unsure by about that much, and those from the blank were mostly more negative than the measured ones. This layer's mean shift is negative from the blank and positive from the stack with no layer, so the calculation doesn't show which way it moves a threshold.", "threshold_shift_of_all_cells_V": {"mean": -0.129, "standard_error": 0.079, "cells": 127, "mean_from_the_stack_with_no_layer": 0.136}, "r2SCAN": {"vacuum_step_hafnia_less_silica_eV": -2.433, "slab_gap_eV": 2.875, "highest_filled_state_shares": {"O": 0.96, "Si": 0.04, "Hf": 0.0, "Dy": 0.0, "Ta": 0.0}, "lowest_empty_state_shares": {"O": 0.36, "Si": 0.01, "Hf": 0.05, "Dy": 0.0, "Ta": 0.58}, "threshold_shift_V": 1.457, "largest_force_left_eV_per_angstrom": 0.074, "dopants": {"Dy": {"effective_coordination_number": 5.3, "oxygen_bond_angstrom": 2.214, "share_of_its_oxygens_on_Si": 0.3, "share_of_its_oxygens_on_Hf": 0.7}, "Ta": {"effective_coordination_number": 4.92, "oxygen_bond_angstrom": 1.924, "share_of_its_oxygens_on_Si": 0.15, "share_of_its_oxygens_on_Hf": 0.62}}, "Si_O_Si_bridges": 45, "oxygens_on_one_Si": 7, "O_O_bonds": 0}, "structure_from_the_learned_potentials": {"cell_angstrom": [10.5, 10.5, 30.0], "elements": "O O O O O O Si O Si Si Si O O O O O Si Si Si O O O O O O Si Si Si O O O Si O O O O Si O O O O Si O O O O Si Si O O Si Si O O Si O O O O O Si Si Si Si O O O Si O O O Si O O Hf O O Hf O Hf O O O Hf O Hf O O O O Hf O Hf Hf Hf Hf O O O O O O Hf O O O Hf O Hf O O O O Hf O O Hf Hf O O O Hf O O Hf O Hf O O O Hf Hf O O O Hf Hf O O O O Hf O O O Dy O Ta O Ta O O Ta O O O O O Dy O Ta O O O O Ta O O O Ta", "tags": "10111001101101000101001001100010000101111001000010001111001111100101010121112212222122111221211121121122211112112222121221122112211122122111222111111111111111111111111111", "positions_angstrom": [[7.957, 2.781, 9.968], [5.072, 6.774, 6.648], [6.078, 2.561, 11.568], [7.419, 4.55, 12.301], [6.524, 10.226, 11.89], [7.881, 7.636, 6.31], [1.552, 8.604, 6.653], [6.76, 7.904, 11.059], [3.301, 6.042, 9.789], [4.148, 9.952, 6.486], [7.673, 9.33, 10.955], [4.515, 7.134, 9.99], [2.979, 3.093, 6.555], [2.86, 2.868, 12.162], [3.766, 5.393, 8.377], [9.77, 1.144, 8.742], [4.413, 2.364, 6.786], [0.855, 1.37, 13.887], [8.202, 1.289, 9.146], [3.628, 4.908, 10.883], [1.189, 4.68, 8.137], [5.832, 3.13, 6.478], [1.864, 0.627, 12.794], [2.469, 7.542, 7.518], [9.342, 5.638, 5.589], [0.13, 5.947, 11.831], [3.172, 1.289, 12.061], [9.357, 4.074, 6.036], [6.7, 7.83, 8.502], [0.802, 9.751, 7.516], [1.689, 6.416, 9.769], [0.252, 5.694, 8.998], [4.373, 0.968, 5.938], [9.897, 6.681, 7.997], [2.63, 5.498, 6.054], [6.536, 5.25, 10.054], [3.447, 0.871, 8.94], [8.764, 3.672, 14.72], [0.643, 9.832, 10.152], [4.534, 1.064, 13.008], [9.018, 9.651, 11.974], [7.42, 2.819, 6.758], [1.883, 1.278, 8.756], [6.923, 1.308, 13.914], [0.444, 3.66, 5.948], [4.423, 2.023, 8.375], [1.805, 4.212, 6.68], [0.62, 0.262, 8.756], [10.091, 0.546, 14.454], [3.784, 10.035, 8.078], [9.432, 7.019, 6.457], [6.34, 7.835, 6.924], [1.848, 1.749, 15.16], [10.015, 5.335, 10.408], [6.171, 6.963, 9.889], [9.728, 5.349, 13.13], [8.34, 2.939, 5.35], [7.462, 1.465, 7.691], [0.807, 4.374, 15.159], [3.579, 0.755, 10.583], [2.919, 4.465, 12.235], [6.996, 3.807, 10.862], [10.224, 4.021, 14.05], [3.541, 6.37, 7.103], [8.438, 3.956, 7.434], [7.539, 0.017, 9.775], [2.795, 9.296, 5.78], [6.164, 1.154, 12.455], [5.598, 9.187, 6.36], [8.897, 8.431, 9.962], [0.24, 7.899, 5.914], [10.067, 8.866, 10.961], [7.824, 3.122, 22.632], [6.623, 9.87, 18.675], [2.621, 6.692, 20.525], [1.498, 5.216, 12.294], [7.823, 10.124, 22.632], [3.985, 1.369, 23.129], [8.88, 3.219, 18.959], [1.32, 6.618, 24.224], [7.868, 1.371, 24.589], [10.352, 6.62, 22.83], [10.351, 3.12, 22.832], [7.498, 3.02, 20.464], [2.615, 4.868, 24.6], [1.32, 3.118, 24.225], [8.882, 4.763, 21.029], [6.635, 1.305, 16.628], [8.936, 1.418, 20.906], [7.867, 4.87, 24.587], [6.574, 3.117, 24.219], [4.06, 1.035, 16.964], [9.237, 4.869, 23.116], [2.518, 3.274, 20.524], [1.898, 3.59, 16.58], [7.698, 10.098, 20.5], [0.174, 1.368, 24.645], [1.206, 10.295, 19.045], [1.798, 7.375, 18.643], [5.428, 1.367, 24.65], [3.309, 3.8, 18.648], [4.092, 10.074, 19.113], [1.32, 10.117, 24.225], [0.173, 4.87, 24.646], [2.574, 6.622, 22.643], [3.81, 4.847, 20.991], [7.833, 6.625, 20.458], [3.88, 8.365, 20.948], [5.56, 1.036, 18.326], [10.35, 10.118, 22.833], [1.338, 8.355, 20.852], [6.568, 8.257, 20.715], [5.098, 10.118, 22.837], [6.574, 6.617, 24.218], [2.615, 1.372, 24.601], [5.427, 8.367, 24.65], [8.318, 0.654, 15.458], [9.238, 1.369, 23.117], [3.297, 1.439, 20.911], [2.572, 3.123, 22.642], [7.825, 6.622, 22.632], [5.284, 8.392, 19.144], [4.202, 6.549, 19.127], [2.615, 8.371, 24.598], [3.987, 8.368, 23.127], [9.22, 10.048, 19.193], [10.446, 8.432, 19.358], [5.427, 4.868, 24.65], [7.866, 8.37, 24.586], [5.991, 6.272, 14.424], [2.636, 10.023, 20.505], [10.083, 1.396, 18.846], [0.173, 8.367, 24.647], [5.098, 3.118, 22.837], [9.851, 8.081, 17.353], [6.574, 10.117, 24.219], [9.238, 8.368, 23.116], [9.078, 8.329, 20.978], [5.928, 3.011, 18.889], [1.275, 5.149, 20.575], [5.099, 6.617, 22.835], [3.985, 4.868, 23.128], [2.572, 10.124, 22.642], [0.642, 2.826, 20.068], [7.795, 9.247, 15.821], [5.085, 1.84, 15.184], [9.588, 6.443, 19.344], [10.284, 4.601, 19.444], [6.495, 5.063, 20.141], [2.863, 7.48, 17.06], [4.538, 8.225, 17.173], [3.766, 4.95, 13.522], [8.188, 7.688, 16.748], [5.399, 5.218, 17.121], [0.245, 2.741, 13.208], [2.993, 5.894, 16.067], [7.16, 7.263, 18.343], [6.146, 3.85, 14.806], [2.069, 0.301, 16.848], [3.795, 3.492, 15.796], [5.0, 4.726, 18.842], [6.451, 1.226, 20.426], [1.215, 2.092, 17.697], [0.695, 4.715, 17.862], [0.192, 7.561, 11.794], [4.641, 5.155, 15.192], [8.317, 6.291, 15.501], [1.989, 8.737, 16.114], [9.343, 1.112, 17.059], [7.503, 5.035, 14.124]]}, "structure_after_r2SCAN": {"cell_angstrom": [10.5, 10.5, 30.0], "elements": "O O O O O O Si O Si Si Si O O O O O Si Si Si O O O O O O Si Si Si O O O Si O O O O Si O O O O Si O O O O Si Si O O Si Si O O Si O O O O O Si Si Si Si O O O Si O O O Si O O Hf O O Hf O Hf O O O Hf O Hf O O O O Hf O Hf Hf Hf Hf O O O O O O Hf O O O Hf O Hf O O O O Hf O O Hf Hf O O O Hf O O Hf O Hf O O O Hf Hf O O O Hf Hf O O O O Hf O O O Dy O Ta O Ta O O Ta O O O O O Dy O Ta O O O O Ta O O O Ta", "tags": "10111001101101000101001001100010000101111001000010001111001111100101010121112212222122111221211121121122211112112222121221122112211122122111222111111111111111111111111111", "positions_angstrom": [[7.976, 2.781, 9.943], [5.072, 6.774, 6.648], [6.032, 2.575, 11.452], [7.46, 4.526, 12.195], [6.497, 10.211, 11.822], [7.881, 7.636, 6.31], [1.552, 8.604, 6.653], [6.784, 7.866, 11.051], [3.298, 6.07, 9.766], [4.148, 9.952, 6.486], [7.674, 9.304, 10.913], [4.512, 7.155, 9.978], [2.979, 3.093, 6.555], [2.888, 2.889, 12.145], [3.766, 5.393, 8.377], [9.77, 1.144, 8.742], [4.413, 2.364, 6.786], [0.877, 1.442, 13.736], [8.202, 1.289, 9.146], [3.624, 4.904, 10.816], [1.189, 4.68, 8.137], [5.832, 3.13, 6.478], [1.872, 0.651, 12.684], [2.469, 7.542, 7.518], [9.342, 5.638, 5.589], [0.158, 5.985, 11.77], [3.2, 1.314, 12.014], [9.357, 4.074, 6.036], [6.7, 7.83, 8.502], [0.802, 9.751, 7.516], [1.678, 6.428, 9.766], [0.252, 5.694, 8.998], [4.373, 0.968, 5.938], [9.897, 6.681, 7.997], [2.63, 5.498, 6.054], [6.509, 5.25, 9.993], [3.447, 0.871, 8.94], [8.82, 3.722, 14.651], [0.645, 9.847, 10.15], [4.562, 1.08, 12.945], [9.0, 9.64, 11.945], [7.42, 2.819, 6.758], [1.883, 1.278, 8.756], [6.989, 1.404, 13.736], [0.444, 3.66, 5.948], [4.423, 2.023, 8.375], [1.805, 4.212, 6.68], [0.62, 0.262, 8.756], [10.146, 0.584, 14.304], [3.784, 10.035, 8.078], [9.432, 7.019, 6.457], [6.34, 7.835, 6.924], [1.881, 1.871, 14.982], [10.006, 5.338, 10.391], [6.165, 6.96, 9.865], [9.721, 5.398, 13.047], [8.34, 2.939, 5.35], [7.462, 1.465, 7.691], [0.883, 4.467, 14.973], [3.614, 0.75, 10.562], [2.931, 4.489, 12.175], [6.982, 3.812, 10.778], [10.253, 4.069, 13.936], [3.541, 6.37, 7.103], [8.438, 3.956, 7.434], [7.547, 0.002, 9.747], [2.795, 9.296, 5.78], [6.169, 1.166, 12.328], [5.598, 9.187, 6.36], [8.908, 8.425, 9.93], [0.24, 7.899, 5.914], [10.065, 8.88, 10.934], [7.914, 3.291, 22.371], [6.715, 10.026, 18.439], [2.696, 6.863, 20.269], [1.5, 5.221, 12.252], [7.914, 10.292, 22.372], [4.075, 1.537, 22.868], [8.976, 3.403, 18.702], [1.41, 6.786, 23.963], [7.958, 1.539, 24.328], [10.442, 6.788, 22.57], [10.441, 3.288, 22.572], [7.601, 3.195, 20.206], [2.705, 5.037, 24.34], [1.41, 3.286, 23.964], [8.98, 4.933, 20.777], [6.708, 1.447, 16.437], [9.03, 1.593, 20.656], [7.957, 5.038, 24.326], [6.665, 3.285, 23.958], [4.124, 1.162, 16.762], [9.328, 5.037, 22.856], [2.59, 3.429, 20.267], [1.998, 3.705, 16.379], [7.788, 10.256, 20.244], [0.264, 1.536, 24.384], [1.309, 10.436, 18.792], [1.885, 7.558, 18.408], [5.518, 1.536, 24.389], [3.402, 3.938, 18.422], [4.202, 10.226, 18.897], [1.411, 10.285, 23.964], [0.263, 5.038, 24.386], [2.664, 6.79, 22.382], [3.912, 5.003, 20.725], [7.93, 6.797, 20.2], [3.967, 8.519, 20.701], [5.64, 1.192, 18.112], [10.44, 10.286, 22.573], [1.424, 8.521, 20.617], [6.657, 8.42, 20.481], [5.188, 10.286, 22.576], [6.664, 6.785, 23.957], [2.705, 1.54, 24.341], [5.517, 8.535, 24.389], [8.368, 0.795, 15.263], [9.328, 1.537, 22.856], [3.385, 1.602, 20.65], [2.663, 3.291, 22.381], [7.915, 6.79, 22.371], [5.38, 8.544, 18.899], [4.266, 6.718, 18.87], [2.705, 8.539, 24.338], [4.077, 8.536, 22.867], [9.322, 10.225, 18.955], [10.541, 8.607, 19.104], [5.517, 5.036, 24.389], [7.957, 8.538, 24.326], [6.097, 6.359, 14.217], [2.732, 10.18, 20.251], [10.18, 1.57, 18.603], [0.263, 8.535, 24.386], [5.188, 3.286, 22.576], [9.948, 8.266, 17.112], [6.665, 10.285, 23.958], [9.328, 8.536, 22.856], [9.169, 8.493, 20.721], [6.018, 3.173, 18.669], [1.373, 5.31, 20.335], [5.189, 6.785, 22.575], [4.075, 5.036, 22.868], [2.663, 10.292, 22.382], [0.707, 3.004, 19.853], [7.848, 9.386, 15.613], [5.149, 1.972, 15.006], [9.687, 6.612, 19.091], [10.38, 4.772, 19.194], [6.589, 5.226, 19.93], [2.956, 7.62, 16.825], [4.625, 8.389, 16.934], [3.828, 5.022, 13.399], [8.284, 7.837, 16.529], [5.496, 5.378, 16.946], [0.232, 2.794, 13.061], [3.089, 6.028, 15.854], [7.265, 7.424, 18.134], [6.238, 3.962, 14.696], [2.148, 0.407, 16.615], [3.89, 3.618, 15.649], [5.081, 4.881, 18.662], [6.56, 1.389, 20.182], [1.349, 2.219, 17.526], [0.819, 4.876, 17.632], [0.22, 7.592, 11.759], [4.747, 5.281, 15.028], [8.411, 6.405, 15.341], [2.095, 8.852, 15.844], [9.428, 1.307, 16.835], [7.605, 5.118, 13.976]]}, "notes_on_the_results": {"known_limit": "Where our DFT code holds a lanthanide's 4f shell in the core, it uses pslibrary's PAW files with an added f projector. That projector was set by agreement with VASP, so a repeat in VASP isn't wholly independent. "}, "run_times": ["melt and quench of 2 cells with the learned potential PET-MAD, 64 runs (170 atoms): 2,599 to 6,915 s each on 4 vCPUs (AMD EPYC, Intel Xeon).", "r²SCAN relaxation in our DFT code, 128 runs (170 atoms): 125 to 1,267 s each on 16 vCPUs (AMD EPYC, Intel Xeon).", "HSE06 single point in our DFT code, 4 runs (170 atoms): 543 to 1,200 s each on 16 vCPUs (AMD EPYC, Intel Xeon)."]}